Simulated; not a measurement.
{"material": "amorphous Ge₃₄S₅₅Te₁₁", "family": "infrared chalcogenide glasses", "design": {"base": "S", "second": "Ge", "second_percent": 34, "third": "Te", "third_percent": 11, "fourth": null, "fourth_percent": 0}, "nominal_atomic_percent": {"Ge": 34.0, "S": 55.0, "Te": 11.0}, "method": "One cell of this glass, which learned potentials quenched from the melt and DFT then relaxed. One cell's values scatter about the glass's. The melts were cooled under a load, which was chosen to bring six trial glasses near their measured densities. So fast a quench leaves more disorder than a real glass has, and the composition may really crystallise or unmix. VASP then calculated the cells in r²SCAN+rVV10 at one k-point, without spin. A cell counts as relaxed if no force is over 0.15 eV/Å. A learned potential proposes how the ions follow a strain or a field, and directions in which it slides are pinned. That can leave one cell's modulus a fifth too high. The moduli are Voigt's averages, an upper bound. Neighbours are counted within 0.4 Å of the sum of their covalent radii but not across four-membered rings, and their means are over the atoms. The mean bond length averages each kind of bond's median. The formation energy is from the elements' crystals and molecules, whose runs had their own cutoff and k-meshes, with no correction. The electrons' responses are plain r²SCAN's. The spectrum is of independent electrons on a finer mesh, with the empty bands raised by HSE06's shift. Tauc's line is fitted where α is 100,000 to 400,000 per cm. The index is at 1550 nm, from that spectrum alone. The index leaves out the defects' absorption, below the Tauc gap or under 0.25 eV in r²SCAN. A nearly gapless cell's index can be a fifth from the others'.", "check_against_measurements": {"summary": "Against measurements on chalcogenide films and glasses, this method's mean error, and its root-mean-square error in a change, were: density 3% low and 4% (32 cases, and 1 with no value); Young's modulus 14% low and 20% (32 cases); index 7% high and 11% (18 cases); dielectric constant κ 4% high and 24% (8 cases, and 2 with no value); Tauc gap 22% low and 29% (27 cases). Over amorphous materials of all sorts, they were 1% high and 2% for 50 bond lengths, and 1% high and 13% for 53 coordination numbers. Between like materials the Tauc gap did no better than predicting no change. There were too few cases to judge dielectric constant κ. No formation energy or thermal conductivity was compared.", "properties": {"density": {"bar": "met", "least_change_taken_as_resolved": "10%"}, "Young's modulus": {"bar": "missed, with an error in a change of 20%, against a bar of 13% and 44% for predicting no change", "least_change_taken_as_resolved": "22%"}, "refractive index": {"bar": "missed, with an error in a change of 11%, against a bar of 3.5% and 22% for predicting no change", "least_change_taken_as_resolved": "13%"}, "mean bond length": {"bar": "missed, with an error in a change of 2.7% among films, against a bar of 2% and 22% for predicting no change", "least_change_taken_as_resolved": "4%"}, "mean coordination number": {"bar": "missed, with an error in a change of 13% (15% among films), against a bar of 10% and 69% for predicting no change", "least_change_taken_as_resolved": "17%"}}, "failed": {"Tauc gap, between like materials": "an error in a change of 29%, against a bar of 9% and 24% for predicting no change"}}, "atoms_in_the_cell": {"Ge": 34, "S": 55, "Te": 11}, "density_g_per_cm3": 3.288, "youngs_modulus_gpa": 16.52, "mean_coordination": 2.66, "mean_bond_length_angstrom": 2.302, "formation_energy_ev_per_atom": -0.221, "static_dielectric_constant": 7.869, "refractive_index": 2.361, "tauc_gap_ev": 1.882, "bulk_modulus_gpa": 12.066, "shear_modulus_gpa": 6.495, "electronic_dielectric_constant": 5.408, "hse06_gap_between_levels_at_gamma_ev": 1.411, "failures": [], "structure_from_the_learned_potential": {"cubic_cell_side_angstrom": 14.142, "positions_angstrom": {"Ge": [[1.269, 8.701, 9.565], [6.53, 11.933, 3.501], [11.179, 3.273, 7.35], [8.834, 0.032, 11.914], [2.712, 3.346, 7.208], [10.506, 6.183, 9.113], [11.838, 9.29, 8.843], [5.985, 12.78, 10.486], [6.273, 3.571, 3.229], [10.075, 8.408, 0.266], [7.249, 4.771, 0.206], [0.964, 3.166, 4.83], [8.332, 3.403, 11.56], [2.273, 11.45, 1.836], [9.981, 4.963, 12.496], [0.755, 3.368, 1.204], [4.706, 9.694, 9.55], [4.977, 4.401, 11.821], [6.403, 0.695, 3.731], [8.69, 9.167, 4.273], [6.191, 6.66, 4.566], [4.158, 1.382, 9.849], [11.644, 10.821, 4.585], [1.126, 0.404, 0.985], [8.093, 7.671, 7.111], [0.052, 11.66, 13.509], [11.893, 13.257, 6.293], [6.076, 9.174, 6.654], [12.308, 2.896, 11.362], [11.76, 0.32, 9.185], [12.65, 9.057, 11.397], [11.689, 2.334, 3.916], [11.525, 13.504, 12.682], [3.762, 6.267, 9.017]], "S": [[8.418, 6.432, 13.286], [5.547, 7.65, 9.152], [6.74, 13.69, 12.402], [9.002, 1.652, 10.371], [6.294, 10.595, 10.833], [4.813, 5.207, 3.623], [8.764, 7.609, 9.225], [11.408, 5.989, 11.15], [1.279, 13.222, 2.751], [2.231, 1.897, 8.848], [8.015, 4.569, 2.29], [5.978, 1.696, 8.56], [0.849, 10.12, 0.718], [4.282, 2.283, 11.904], [13.706, 1.491, 4.765], [7.508, 2.725, 13.502], [0.319, 7.677, 11.257], [2.087, 7.283, 8.036], [10.726, 11.35, 6.575], [2.976, 10.13, 3.489], [10.049, 10.332, 2.997], [6.776, 4.65, 10.525], [4.682, 8.04, 5.4], [8.108, 13.508, 3.208], [7.406, 5.738, 6.197], [4.96, 13.257, 4.381], [3.346, 5.776, 11.132], [12.342, 12.477, 0.315], [4.495, 4.613, 7.708], [12.693, 2.582, 8.907], [0.849, 4.431, 6.681], [7.467, 7.795, 3.048], [9.501, 4.294, 8.472], [5.1, 5.197, 13.957], [10.033, 0.704, 13.665], [3.836, 13.361, 10.36], [5.574, 1.85, 2.025], [6.901, 2.424, 5.054], [1.504, 13.39, 13.255], [13.418, 13.482, 7.833], [10.08, 12.406, 11.341], [12.492, 12.836, 4.18], [7.353, 10.708, 5.337], [2.848, 9.915, 10.654], [14.053, 9.944, 8.352], [0.726, 4.572, 3.106], [4.74, 10.694, 7.559], [13.413, 1.665, 0.991], [2.57, 2.088, 1.036], [3.023, 2.327, 5.244], [13.699, 11.155, 11.448], [9.878, 8.219, 5.857], [12.185, 8.389, 13.529], [12.962, 0.461, 11.313], [12.203, 7.06, 8.069]], "Te": [[11.156, 4.217, 0.53], [0.548, 5.252, 13.615], [6.02, 10.435, 1.468], [11.139, 6.561, 1.977], [13.354, 8.876, 4.487], [11.684, 4.704, 5.313], [10.169, 1.13, 6.136], [4.266, 12.177, 0.31], [0.72, 3.593, 11.478], [1.4, 10.284, 5.351], [6.969, 13.648, 8.256]]}}, "structure_relaxed_by_dft": {"cubic_cell_side_angstrom": 14.172, "positions_angstrom": {"Ge": [[1.325, 8.677, 9.504], [6.506, 11.854, 3.492], [11.209, 3.327, 7.448], [8.883, 0.015, 11.891], [2.697, 3.335, 7.249], [10.497, 6.281, 9.183], [11.882, 9.369, 8.968], [6.009, 12.755, 10.529], [6.23, 3.479, 3.246], [10.491, 8.529, 0.127], [7.16, 4.68, 0.235], [0.923, 3.206, 4.878], [8.322, 3.394, 11.599], [2.344, 11.62, 1.888], [9.838, 5.069, 12.576], [0.715, 3.49, 1.263], [4.773, 9.63, 9.545], [4.928, 4.336, 11.87], [6.38, 0.597, 3.752], [8.716, 9.082, 4.171], [6.171, 6.606, 4.533], [4.157, 1.318, 9.874], [11.626, 10.876, 4.455], [1.115, 0.525, 1.047], [8.098, 7.653, 7.07], [0.21, 11.798, 13.484], [11.837, 13.268, 6.267], [6.128, 9.154, 6.56], [12.291, 2.913, 11.423], [11.779, 0.386, 9.186], [12.897, 9.146, 11.43], [11.667, 2.351, 3.992], [11.585, 13.541, 12.671], [3.796, 6.233, 9.054]], "S": [[8.197, 6.397, 13.405], [5.605, 7.576, 9.248], [6.805, 13.653, 12.433], [9.027, 1.663, 10.375], [6.338, 10.568, 10.85], [4.773, 5.131, 3.642], [8.742, 7.704, 9.182], [11.21, 6.267, 11.304], [1.248, 13.332, 2.797], [2.227, 1.848, 8.87], [7.977, 4.469, 2.319], [6.008, 1.655, 8.63], [1.021, 10.268, 0.682], [4.275, 2.2, 11.94], [13.723, 1.505, 4.776], [7.517, 2.652, 13.533], [0.424, 7.616, 11.188], [2.194, 7.301, 7.98], [10.697, 11.327, 6.452], [2.953, 10.243, 3.545], [10.042, 10.265, 2.857], [6.719, 4.612, 10.573], [4.677, 8.016, 5.365], [8.077, 13.432, 3.174], [7.406, 5.71, 6.175], [4.966, 13.169, 4.439], [3.319, 5.748, 11.168], [12.46, 12.505, 0.239], [4.515, 4.558, 7.757], [12.759, 2.647, 8.96], [0.823, 4.435, 6.763], [7.414, 7.745, 2.98], [9.524, 4.358, 8.581], [4.974, 5.007, 14.055], [10.068, 0.669, 13.67], [3.851, 13.329, 10.401], [5.54, 1.744, 2.042], [6.856, 2.339, 5.078], [1.574, 13.609, 13.318], [13.357, 13.44, 7.833], [10.173, 12.448, 11.28], [12.402, 12.941, 4.111], [7.434, 10.668, 5.279], [2.879, 9.952, 10.567], [14.092, 9.947, 8.354], [0.647, 4.655, 3.19], [4.852, 10.659, 7.549], [13.413, 1.761, 1.025], [2.544, 2.218, 1.178], [2.983, 2.341, 5.259], [13.985, 11.241, 11.411], [9.89, 8.188, 5.805], [12.623, 8.518, 13.62], [12.997, 0.516, 11.307], [12.217, 7.115, 8.155]], "Te": [[11.199, 4.355, 0.479], [0.664, 5.346, 13.671], [5.921, 10.396, 1.463], [11.031, 6.65, 2.025], [13.379, 8.97, 4.327], [11.691, 4.726, 5.388], [10.156, 1.163, 6.235], [4.353, 12.38, 0.409], [0.688, 3.565, 11.615], [1.322, 10.368, 5.355], [6.976, 13.634, 8.305]]}}, "run_times": ["melt and quench on a learned NEP in LAMMPS, and an anneal on PET-MAD-S 1.6, 6 runs (100 atoms): 1,081 to 1,159 s each on 4 vCPUs (AMD EPYC).", "r²SCAN+rVV10 relaxation in VASP, 6 runs (100 atoms): 280 to 1,680 s each on 16 vCPUs (AMD EPYC).", "r²SCAN response to a field in VASP, 4 runs (100 atoms): 1,615 to 3,946 s each on 16 vCPUs (AMD EPYC).", "r²SCAN+rVV10 force constants in VASP, 4 runs (100 atoms): 460 to 725 s each on 16 vCPUs (AMD EPYC).", "r²SCAN+rVV10 elastic constants in VASP, 6 runs (100 atoms): 638 to 2,293 s each on 16 vCPUs (AMD EPYC, Intel Xeon).", "HSE06 levels in VASP, 4 runs (100 atoms): 131 to 314 s each on 16 vCPUs (AMD EPYC).", "r²SCAN optical spectrum in VASP, 4 runs (100 atoms): 540 to 1,828 s each on 16 vCPUs (AMD EPYC)."]}